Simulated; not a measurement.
{"formula": "MgZnO2", "space_group": "P3m1", "property": "vacancy", "of": {"defect": "Mg vacancy", "charge": 0}, "method": {"name": "r²SCAN supercell, relaxed in a fixed cell", "program": "dft", "known_error": "In 25 pure metals the vacancy's energy was 0.3 eV from the measured one on average and up to 1.1 eV off, and five vacancies other than O's in compounds with a gap were 0.2 to 1.1 eV too low; no alloy or metallic compound was checked, and of magnetic compounds only two oxides, whose O vacancies were 0.3 and 0.9 eV too high."}, "notes": ["It is in a supercell of 64 atoms that repeats every 10.0 Å.", "In the compound the chemical potential of Mg is at most its element's, and wherever it is lower, the vacancy costs less by as much.", "Only the neutral defect was calculated, though in a crystal with a gap a charged one may cost less.", "The remaining notes are on the crystal's structure and ground state.", "The gap of an oxide of Zn, Cd, In or tetravalent Sn in r²SCAN is often half the real one."], "caution": "Some of these results are doubtful; see the notes after them.", "structure": {"cell": {"a": 3.261, "c": 5.128}, "sites": [["Mg", "1a", 0, 0, 0], ["Zn", "1b", "1/3", "2/3", 0.4939], ["O", "1a", 0, 0, 0.6131], ["O", "1b", "1/3", "2/3", 0.1078]], "relaxed_in": "r²SCAN", "starting_structure": "a calculated one from the Materials Project"}, "values": {"formation_energy_with_its_atom_put_in_its_element_eV": 8.75, "the_same_with_no_atom_moved_eV": 10.07, "element_as": "hcp Mg (space group P6_3/mmc)", "change_of_net_moment_muB": null}, "ground_state": {"method": "r²SCAN", "program": "dft", "energy_above_hull_meV_per_atom": 53, "magnetic_order": "none"}, "notes_on_the_results": {"notes": ["Relaxing moves the nearest atoms: 4 O by 0.21 to 0.53 Å outwards. The only distance that shortens by 0.4 Å or more, to under 3.6 Å, is Mg–O, from 3.14 to 2.34 Å.", "It has no moment. A state with 1.9 μB lies 0.20 eV lower in this cell. It was set aside, since it lies higher once each has its estimated correction for band filling. That estimate is rough for such a vacancy, so its moment is unsure. The crystal's gap in r²SCAN is 2.31 eV, and the vacancy leaves 2.0 holes in the valence band or near it. Electrons or holes crowd the band of so small a cell, and an estimate of that, 0.53 eV, has been taken off the energy. Even so, the vacancy's energy can lie 0.5 eV from a lone one's.", "Many real oxides, nitrides and halides trap a hole on one or two anions beside a cation's vacancy, and a functional without exact exchange tends to spread it. So such a vacancy's empty levels may lie much deeper in the gap, and nothing here shows that it is a shallow acceptor.", "A learned potential (PET-OMat) gave DFT its first guess, and found no other low minimum by pushing the atoms around this vacancy. From the undistorted crystal, DFT reached the same energy. Two further starting structures for DFT had a new bond between two of the vacancy's anions. Those gave no clearly lower form. Also relaxed: the same site from a starting structure with bonded anions, 1.75 eV higher (its largest move is O's 1.02 Å, its shortest new contact is O–O at 1.55 Å and its highest filled level lies about 0.4 eV above the valence band); the same site from a starting structure with bonded anions, 1.84 eV higher (its largest move is O's 0.92 Å and its shortest new contact is O–O at 1.52 Å)."]}, "run_times": {"this_property": ["The learned potential PET-OMat, relaxations of a supercell with a vacancy (63 atoms, 1 defect position): 41 s on 16 vCPUs (Intel Xeon).", "r²SCAN relaxation in a fixed cell, 7 runs (2×2×2 k-mesh): from 25 s (64 atoms, 5 steps) to 50 s (63 atoms, spin-polarised, 5 steps) on 16 vCPUs (AMD EPYC), summing to 3.8 min.", "r²SCAN single point, 9 runs (63 atoms): from 22 s (2×2×2 k-mesh, spin-polarised) to 37 s (3×3×3 k-mesh) on 16 vCPUs (AMD EPYC), summing to 4.3 min.", "r²SCAN single point, 3 runs: from 4 s (4 atoms, 128 k-points) to 36 s (63 atoms, 2×2×2 k-mesh) on 4 vCPUs (AMD EPYC), summing to 48 s.", "Together these used 2.4 vCPU-hours.", "Its runs, timed or not, include those on the perfect crystal, but not any shared ones behind its element's energy."]}}